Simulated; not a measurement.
{"formula": "Cu2MgSiSeS3", "space_group": "Cm", "property": "point defect", "of": {"defect": "Mn on Mg's site"}, "method": {"name": "r²SCAN supercell at one k-point, searched from several starting structures in PBEsol, corrected for its size, and set against HSE06's band edges", "program": "VASP 6.6.1, with our DFT code for the band edges and the permittivity, and pydefect 0.10.1 for the correction", "known_error": "Twenty-nine levels of Ti to Cu, nearly all in tetrahedral semiconductors, were 0.2 eV from measured ones on average, but both in gaps of over 3.5 eV were 0.8 too high; formation energies were 0.5 eV off for Schottky and Frenkel pairs, nearly all in halides, and a like calculation of neutral oxygen vacancies was 0.8 eV off."}, "notes": ["Charges from +3 to −3 were calculated, in a supercell of 48 atoms whose images lie 10.1 Å apart. There, at one mean-value k-point, away from Γ, VASP relaxed 42 defect structures with PBEsol, and then, with r²SCAN, the best at each charge that the defect held. A relaxation stops, often at its first step in the second functional, once it is predicted to gain under 4 meV more in the first or 8 meV in the second, and that gain is counted. One that runs out of steps may have up to 50 meV left. The size correction (after Kumagai and Oba) uses a static permittivity of 8.4 to 8.6 by axis.", "Where Mn has a partly filled d or f shell, its levels are less sure, since r²SCAN misplaces such a shell.", "The remaining notes are on the crystal's structure and ground state.", "r²SCAN puts Cu's and Ag's filled d levels too high, so such a compound's gap is typically 0.6 to 1.1 eV too narrow, and can close."], "caution": "Some of these results are doubtful; see the notes after them.", "structure": {"cell": {"a": 7.73, "b": 7.718, "c": 6.441, "beta": 126.28}, "sites": [["Cu", "4b", 0, 0.236, 0], ["Mg", "2a", 0.4921, 0, 0.4727], ["Si", "2a", 0.9837, 0, 0.4826], ["Se", "2a", 0.3494, 0, 0.746], ["S", "2a", 0.8867, 0, 0.7336], ["S", "4b", 0.3639, 0.2769, 0.234]], "relaxed_in": "r²SCAN", "starting_structure": "a calculated one from the Open Quantum Materials Database"}, "values": {"host_band_gap_eV": 2.69, "stable_charges": [0], "transition_levels": [], "formation_energy_with_fermi_level_at_valence_band_top_eV": {"0": -0.02, "-1": 2.78, "-2": 6.01}, "formation_energy_with_fermi_level_in_mid_gap_eV": -0.02, "growth_for_these_energies": {"favours_the_defect": "most", "chemical_potentials_from_elements_at_0_K_eV": {"Mn": -1.42, "Mg": -2.5}, "in_equilibrium_with": ["the phases into which the crystal would decompose, in its place", "elemental Cu", "solid Cu₃SiS₄ from Alexandria", "solid Mg₂SiS₄ from the Materials Project", "solid Cu₂MnSiS₄ from the Materials Project"]}, "unpaired_electrons": {"0": 5}}, "ground_state": {"method": "r²SCAN", "program": "our DFT code", "energy_above_hull_meV_per_atom": 15, "magnetic_order": "none"}, "notes_on_the_results": {"notes": ["Aligned by the mean electrostatic potential, HSE06's valence-band top lies 0.72 eV below r²SCAN's, and its conduction-band bottom 0.07 eV above r²SCAN's, whose gap is 1.89 eV with the supercell's settings. Unless it is said below, a deep level stays put while those edges move, so its depth changes by that edge's shift.", "The defect is neutral at every Fermi level, with no level in the gap. No negative state was found to be stable in the gap (though the crossing (0/−1) lies only 0.11 eV inside the conduction band).", "At a charge of 0, with five unpaired electrons and 95% of the atoms' spin on one Mn, it has 3 S at 2.46 Å and 1 Se at 2.58 Å, where Mg had 3 S at 2.47 Å and 1 Se at 2.57 Å.", "These energies put the crystal 15 meV per atom above its competing phases of other formulas, which is within the functional's error, so it is taken as level with them, which narrows the chemical potentials' range or fixes them.", "Elemental Mn is taken as antiferromagnetic, body-centred cubic δ-Mn. That came out below α-Mn, the real form at room temperature, in the collinear magnetic orders that we calculated. When neutral it costs about nothing, so it mixes freely with the host.", "Only the nearest neighbours are listed, so longer bonds may be left out. HSE06 often makes so wide a gap too narrow, by a few tenths of an eV or, in the widest, by over 2 eV, so levels may lie further from one edge or both than is given, and one just inside the true gap may be missed. The edges' error also passes into the formation energies of charged states, and of those with a shallow or localised carrier.", "At one or more charges, the potentials at the distant atoms, on which the correction for the supercell's size is aligned, disagree among themselves. So that correction is unusually uncertain there, and the values that it's likeliest to spoil aren't given."]}, "run_times": {"this_property": ["Our DFT code, r²SCAN single point (8 atoms, 60 k-points): 10 s on 4 vCPUs (AMD EPYC).", "Our DFT code, HSE06 single point with band energies (8 atoms, 60 k-points, bands at 3 k-points): 53 s on 16 vCPUs (AMD EPYC).", "Our DFT code, r²SCAN single point with band energies (8 atoms, 128 k-points, bands at 4 k-points): 16 s on 4 vCPUs (AMD EPYC).", "Our DFT code, r²SCAN DFPT Γ-point phonons, permittivity and Born charges with their ground state (8 atoms, 100 k-points, further k-points of its own for the field's response): 38 s on 16 vCPUs (AMD EPYC).", "pydefect, finite-size charge corrections, 48 runs: 2 to 4 s each on 4 vCPUs (AMD EPYC), summing to 2.0 min.", "Its runs, timed or not, include those on the perfect crystal, and any on an element, but not those behind its hull of competing phases."]}}